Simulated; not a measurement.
{"formula": "La3Rh2Cu2Si4", "space_group": "Immm", "property": "optical response and colour of a metal", "method": {"name": "r²SCAN", "program": "dft", "known_error": "In our tests on 21 metals, its reflectance near 633 nm missed the measured one by 4 percentage points in the median, but by 19 to 28 in copper, TiN and AuAl₂, and in an earlier test by 38 in VN."}, "notes": ["The spectrum is that of independent particles, without local fields or spin–orbit coupling. The free electrons' damping isn't calculated, but taken as 0.1 eV. The transitions between bands are smeared by 0.1 eV, and their lifetimes, which would smooth peaks and dips, are left out.", "A reflectance is a flat surface's at normal incidence, and the colour is that of its mirror reflection in daylight. They and ε are means over polarisations. The film is free-standing and has that mean ε, and the sunlight is AM1.5G. The sphere is far smaller than the wavelength, and a value for a range is a mean over photon energy.", "r²SCAN misplaces the f levels of La, so the transitions from or to them are unreliable.", "The lowest plasmon is taken as the first energy at which ε₁ rises through zero with an ε₂ under 2, or under 5 if that zero is sharp. The strongest peak of energy loss can lie far higher. Over 8 eV ε₁ often grazes zero, so the plasmon can be many eV wide, and another zero could have counted. Its energy hasn't been tested against measurement."], "values": {"unscreened_plasma_energy_of_free_electrons_eV": 3.24, "least_unscreened_plasma_energy_over_polarisations_eV": 3.12, "polarisation_of_plasmon_and_onset": "none, as they are those of the mean ε", "lowest_plasmon_eV": 14.49, "interband_onset_eV": null, "reflectance_percent": {"450 nm": 41, "550 nm": 42, "633 nm": 46, "650 nm": 47}, "permittivity_at_633_nm": {"ε1": 1.9, "ε2": 13}, "interband_ε2": {"0.5 eV": 46, "0.75 eV": 30, "1 eV": 30, "1.25 eV": 21, "1.5 eV": 18, "2 eV": 13, "3 eV": 11, "5 eV": 8.3}, "colour_CIELAB": {"L*": 72, "a*": 1, "b*": 1, "C*": 2}, "sunlight_absorbed_by_an_opaque_piece_percent": 49, "daylight_through_a_10_nm_film_percent": 34, "width_of_hyperbolic_range_eV": 0.0, "absorption_of_a_small_sphere_in_water_um2_per_um3": {"400 to 700 nm": 18, "700 to 1350 nm": 6.4}, "mean_interband_ε2_from_800_to_2500_nm": 28}, "structure": {"cell": {"a": 4.148, "b": 4.228, "c": 24.362}, "sites": [["La", "2a", 0, 0, 0], ["La", "4j", 0.5, 0, 0.147], ["Rh", "4i", 0, 0, 0.2491], ["Cu", "4j", 0.5, 0, 0.4024], ["Si", "4i", 0, 0, 0.45], ["Si", "4j", 0.5, 0, 0.3013]], "relaxed_in": "r²SCAN", "starting_structure": "a calculated one from the Open Quantum Materials Database"}, "ground_state": {"method": "r²SCAN", "program": "dft", "energy_above_hull_meV_per_atom": 0, "magnetic_order": "none"}, "notes_on_the_results": {"notes": ["The free electrons' plasma energy is 3.24 eV (3.4 along a, 3.1 along b and 3.2 along c). The mean ε₁ first rises through zero at 1.69 eV, but with an ε₂ of 15 that is too damped to count as a plasmon. The lowest zero that is sharp, or has little loss, is the plasmon at 14.49 eV.", "The mean ε₂ of the transitions between bands is already over 1 at 0.3 eV, the lowest energy that is looked at, so no onset is given. A clear window, in which it stays under 1 just above the plasmon, is looked for only where the plasmon lies under 5 eV.", "At 633 nm, by axis, ε is 3.6 + 15i along a, 5.0 + 14i along b and −2.8 + 9.6i along c. Depending on the polarisation, it reflects 46% along a, 44% along b and 49% along c, a contrast of 5 points.", "The absorption of a small sphere of it in water has no strong, clear peak between 0.5 and 5 eV, but rises to 54 μm² per μm³ by 5 eV. The sphere's plasmon needs ε₁ near −3.5 and a small ε₂.", "From 0.73 eV to 2.17 eV, ε₁ is negative for one polarisation and positive for another, and that is the widest of several such stretches. But to count as hyperbolic it has to be larger in size than ε₂ in both, and no such range is 0.05 eV wide. Within that stretch it comes nearest at 1.40 eV, where ε is 4.1 + 19i along a, 6.5 + 16i along b and −13 + 25i along c."]}, "run_times": {"this_property": ["r²SCAN single point with independent-particle optics (11 atoms, 288 k-points, 108 empty bands): 34 min on 4 vCPUs (AMD EPYC)."]}}